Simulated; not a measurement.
{"film": "TiSi2", "face": "C54-TiSi₂(131)", "precursor": "Ti(N(CH3)2)2Cl2", "co_reactants": ["Si2Cl6", "H2"], "about": "A calculated cycle of thermal atomic layer deposition (ALD), in growth on one face of the film itself, so it says nothing of nucleation on another material. Its values are calculated, and use a measurement only where they say so. The precursor and the process may never have been tried, and volatility wasn't calculated. * marks an adsorbed species, (g) a gas and (s) a solid. Formulas show which atoms are joined, and no multiple bonds.", "caveat": "In rev-vdW-DF2's tests of this slab with Cl, CO and an adatom, a finer k-mesh than the energies' moved an energy of adsorption by up to 0.01 eV (0.8%), a wider cell (where the site was the same) by 0.008 eV (0.5%), and more held layers by 0.01 eV (0.7%), where the percentages are of those energies' mean size. By rev-vdW-DF2's static energies this ending would take up more Si even at the film's Si-poor limit, so a lone fragment here binds to a face that would probably be partly covered. The film is taken to be this form of the crystal, though it may grow in another, or be amorphous.", "series": ["Thermal ALD on C54-TiSi₂(131) with Si2Cl6 and then H2, in which the metal's precursor changes", "Thermal ALD on C54-TiSi₂(131) from Ti(N(CH3)2)2Cl2, in which the co-reactant changes", "Thermal ALD from Ti(N(CH3)2)2Cl2 and Si2Cl6 and then H2, in which the film or its face changes"], "conditions": "Ti(N(CH3)2)2Cl2 at 10 Pa for 2 s, then Si2Cl6 at 100 Pa for 10 s, then H2 at 100 Pa for 10 s, each followed by 5 s in vacuum.", "method": {"slab": "The slab was cut from the crystal at rev-vdW-DF2's lattice (a = 4.805, b = 8.267, c = 8.541 Å), and is 7.5 Å thick, with its lowest 50% of atoms held and Si and Ti outermost. In rev-vdW-DF2 its surface energy is 10% above that of the lowest face that was tried, (111), at chemical potentials midway between those of the film's equilibria with its two neighbouring solids.", "dft": "Plane-wave PAW DFT in our DFT code. Each adsorbed fragment and each step was calculated alone on a slab about 11 to 14 Å wide. Learned potentials proposed poses and paths, and rev-vdW-DF2 gave the structures and the adsorbates' harmonic vibrations. r²SCAN+rVV10, optB88-vdW and RPBE are single points on those. optB88-vdW is close kin to rev-vdW-DF2, so their agreement shows little. RPBE has no dispersion, and can leave a molecule unbound on those structures, which acts as a false barrier to its landing, so its kinetics means little for bulky precursors.", "network": "The steps were listed by rule: the loss of each ligand, the scissions of small fragments, chosen transfers of H and of ligands, and the ways to volatile products. A step outside that list may be faster. A metal complex or silane that any of our cycles doses is taken only in the pose in which it lands, even where a step makes it on the face. Some have a form that is lower by 0.2 to about 2 eV, so such a step can be far too slow. A larger ligand breaks down only by the one or two routes that a rough search with the learned potential PET-MAD found easiest, and takes H in one order. That choice matters: for one Ru precursor, adding other cycles' carbon fragments cut the growth 7 to 600 times, and the precursor's own deposition thousands of times.", "rates": "Harmonic transition-state theory, on the adsorbates' own modes less a saddle's lowest, with those under 50 cm⁻¹ raised to that, and ideal gases with their full entropy. There's no tunnelling, and equivalent paths count once. Diffusion and a molecule's landing in its adsorbed state are assumed to have no barrier. An atom joins or leaves a solid, with no barrier, as a bare adatom. On a flat face a lone one usually lies well above the solid, so the last ligand may leave more easily at a real step or island. A metal atom can also do so with one of the face's O, as at a kink, and in a further run with one halogen. Either can give etching, which may or may not be real. Where DFT's layers of a compound film's own elements, or of Al or Zn, gather into islands, atoms also pass straight between those and the solids, which can speed etching as well as growth, though a step's values are a lone adatom's. Other atoms first have to leave theirs.", "simulation": "Our own mean-field rate equations, with 15 sites a nm² and nothing fitted to measurements, ran from the clean face for up to 100 cycles. Residues can go on building up for thousands, so even a growth that isn't marked as still changing may later fall, or stop. By-products never return, one with a metal, Si or B but no C or H leaves no faster than its vapour pressure in that functional allows (where it isn't also a reactant, and the calculated solids and 100 Pa of O2 can make it up; RPBE's is often many powers of ten above the others', and can give false etching), and the face keeps its structure. In a cycle, residues stay on top and block the face, and a solid that their chemical potentials favour is only noted. The precursor was also run by itself, on the steps that all its cycles on this face share, and once more with its metal's carbides, nitrides, oxides and phosphides free to grow and one atomic layer of the film within reach. Any carbon of its own can also become graphite, with no barrier, in a third such run, and in no other. In those three its own O, and its N except on a nitride, are crowded as its other fragments are. No other solid has a surface of its own, so the model can miss the growth of an oxide that ends a real window. The cycles ended sooner only where they repeated exactly, or were very slow to integrate. Any others are marked as still changing if their deposit varied by over 5% plus 0.005 atoms a nm² in the last 30, unless they swing. A swing's mean can depend on the time steps. The metal and each calculated compound of the film's two elements can grow, with no barrier to nucleation or to mixing, though a bare metal atom reaches a compound only through its pure solid, and one atomic layer of the earlier film can react in each cycle, or in the whole of a reactant's run by itself. Many windows rest on that depth. Si or B that nothing takes up stays adsorbed, so its dose limits itself by assumption. Bare foreign adatoms that are under 1e-20 a site name no solid, unless the face also holds islands of them, or bare carbon chains.", "crowding": "A fragment's binding weakens as in DFT's layers of it, or of one with the same two or more atoms other than H, and steeply beyond the densest, which a small cell can make too sharp for a large ligand. Any other, and NH3, is raised by the layer's spreading pressure times its van der Waals footprint, and if it's volatile by at most its binding. Any attraction in DFT's layers is left out, unless single atoms gather into islands. A gas with a calculated vapour pressure counts as volatile above 1e-4 Pa, a sharp switch that can itself start or stop the growth. Only this cycle's own layers lend their curves, so another cycle on this face may crowd the same fragment differently. A molecule that may lie on top of the layer takes almost no room, so one that evaporates slowly can pile up past a layer. A metal complex's saddle is raised as its reactants are, and any other by the mean of its two sides. There are no hydrogen bonds between unlike species, so NH3 and H2O are hindered too much. In 5678 of our rev-vdW-DF2 calculations of a fragment or a saddle in a layer of another, made after this rule was chosen, the mean rise was 0.52 eV, and 0.80 eV by this rule, whose mean error was 0.50 eV (77% of the rises' mean size). 40% of those layers were of O, CO, Cl or F, and 75% on pure metals. A full layer can jam, since a step's products need their whole size in it, which can give a false lack of growth. Growth can be very sensitive to those sizes: making one residue 7% smaller cut one cycle's a hundredfold, and giving fragments that differ only in H their own sizes, in place of one, moved some onsets by over 200 K, in several functionals alike. The model also assumes that H crowds only H, that bare metal atoms crowd only each other, that a co-reactant's own O, N, halogen, Si, B, Al or Zn species crowd only each other (but for O beside a halide or oxide precursor), and that all the rest crowd each other. In DFT's layers those groups do crowd each other. The assumption stands in for a real layer's defects and for reactions on top of it, so the groups' amounts can add up to more than a real face holds. One further run has a single group. Where a layer was calculated in two cells, and its lone fragment binds more strongly in the wider one than in the narrower, that gain is left out, as is any smaller repulsion."}, "checks_against_measurements": ["This model missed our pass mark against published processes (70% of each outcome right, and temperatures within 50 K, better than guessing their median and 75% in order). So did an earlier version, whose cases guided its changes. It ran at its own doses, on flat faces, and is fitted to no case, but wasn't built blind to any. Growth counted, self-limited or not, at any temperature that the paper tried, unless one foreign solid stayed favoured. The figures are rev-vdW-DF2's. Its new cases are too few for a pass. Of 6 processes that grew the metal, it grew it in 3, but all of those are just old cases with one more dose. In 6 that grew an oxide or a nitride, it grew no metal, but nothing else either. For 7 precursors, its temperatures of decomposition were a mean 219 K from the published ones (42% of the absolute temperature; +162 K with its sign), or 120 K (23%; +40 K) if their carbon can become graphite, against 85 K for guessing their median. Many of the published ones are only upper bounds, and one is disputed. On the old cases, which are no test of the changes, it grew the metal in 19 of the 24 that did (RPBE in 4, and rev-vdW-DF2 in 2 if every adsorbate crowds every other), and wrongly in 3 of the 11 that didn't. It was off by 78 K (16%; +58 K) in 18 lowest reported temperatures of growth, against 47 K for guessing, and by 267 K (50%; +255 K) in 8 of decomposition, or 126 K (24%; +37 K) with graphite, against 86 K. Temperatures outside 50 to 650 °C count as those ends, and without graphite 9 of the 15 precursors didn't decompose below 650 °C. Most of the processes that grew the metal burn the ligands of Ru, Rh or Ir, and none confirms the model's growth from a chloride, or of a silicide or an aluminide.", "The model also missed our pass mark on published processes for Co, Cu, Ni, Pt, W and four nitrides, with no silicide or aluminide among them. They were listed beforehand, but the model was then changed after runs on closely related cycles, and a few weren't calculated. In rev-vdW-DF2 it grew the metal in 13 of 15 that did (7 if every adsorbate crowds every other, and 4 in RPBE), though two of those were only a Cu precursor's own decomposition. The count stayed at 13 until more of nitrogen's steps were added, which made it 14, but that came after these results had been seen, so the gain is no test. It grew the metal in just 2 of 12 more that had been set aside as poorer tests. It grew a conducting nitride in 2 of 10 that did, and only from 450 °C. Of 28 that gave an oxide, another nitride or nothing, it wrongly grew the conductor in 11 (4 with that crowding), and nothing in 14. With O₂ or O₃ as the only co-reactant, all 12 processes of Co, Cu, Ni and W really gave oxides, but it gave the metal in 7. It was off by a mean 122 K (23% of the absolute temperature; +89 K with its sign) in 11 lowest reported temperatures of growth, most of all on the nitrides, against 79 K for guessing their median. In 11 temperatures of decomposition, many only bounds and none on Cu or Ni, it was off by 264 K (51%; +264 K), or 135 K (26%; +84 K) with graphite, against 66 K. Those figures count as 650 °C the 2 that didn't grow below that, and the 7 that didn't decompose (1 with graphite).", "Against the tabulated enthalpies of 26 whole reactions of 12 precursors (halides, carbonyls and RuO₄), for each molecule of precursor, the mean absolute error was 1.57 eV (47% of the mean size) in rev-vdW-DF2, 1.59 (47%) in r²SCAN+rVV10, 1.94 (57%) in optB88-vdW and 1.76 (52%) in RPBE. Every one was too far uphill in every method, so the methods' spread doesn't show this error. VASP repeated three of them in all but RPBE, and was a further 0.05 to 0.36 eV uphill (2% to 13% of the error). In rev-vdW-DF2, 93 differences between them of over 0.3 eV (5.1 on average) were 15% off, and 95% had the right sign. So rev-vdW-DF2 missed our pass mark (0.5 eV and 15%). For 3 that burn two precursors' ligands, the mean absolute error was 5.53 eV (8.9% of the mean size) in rev-vdW-DF2, 4.46 (7.1%) in r²SCAN+rVV10, 5.67 (9.1%) in optB88-vdW and 4.88 (7.8%) in RPBE. So rev-vdW-DF2 missed our pass mark (the same).", "Against 15 barriers of small molecules on Ru, Rh, Ir and NiAl, derived from measurements (three are those of functionals that match molecular beams, one of them RPBE), the mean absolute error was 0.41 eV (46% of the mean size) in rev-vdW-DF2, 0.50 (55%) in r²SCAN+rVV10, 0.35 (39%) in optB88-vdW and 0.16 (18%) in RPBE. On average rev-vdW-DF2 put the 7 from the gas 0.56 eV (77%) too low, the 5 splittings on the surface 0.29 eV (31%) too low and the 3 recombinations 0.28 eV (22%) too high. In rev-vdW-DF2, 29 differences between them of over 0.2 eV (0.87 on average) were 58% off, and 86% had the right sign. So rev-vdW-DF2 missed our pass mark (0.2 eV and 25%, with differences under 50% off and 85% right in sign). RPBE met it. Trends between faces are barely tested. No measured case had a halogen, a precursor or a large ligand, or was on Mo or a silicide.", "Against 9 binding energies of H, O and small molecules on Ru, Rh and Ir, derived from measurements, the mean absolute error was 0.33 eV (29% of the mean size) in rev-vdW-DF2, 0.49 (43%) in r²SCAN+rVV10, 0.33 (29%) in optB88-vdW and 0.29 (25%) in RPBE. In rev-vdW-DF2, all of them were too strong. RPBE's error is mostly that of NH₃ and two alkanes, which it binds too weakly or not at all. In rev-vdW-DF2, 7 differences between them of over 0.2 eV (0.61 on average) were 25% off, and 100% had the right sign. So rev-vdW-DF2 missed our pass mark (0.2 eV and 25%, with differences under 50% off and 85% right in sign). Trends between faces are barely tested. No measured case had a halogen, a precursor or a large ligand, or was on Mo or a compound."], "this_network": {"fragments": 82, "steps": {"with a saddle": 125, "with no saddle on their lowest proposed path": 3, "with an estimated top": 4, "dropped, since a fragment of theirs falls apart by itself": 3, "left out for want of a value": 2}, "layers": 18, "left_out": ["SiCl2SiCl3* → SiCl3* + SiCl2*", "SiCl* + H* → HCl* + Si*"]}, "how_steps_are_given": "Each functional's list is the reaction energy and the barrier (electronic, in eV), and log10 of the rate constant per second at 200, 300 and 400 °C. All are for the bare face, and count from reactants that lie apart, so crowding changes them. A rate is the constant times each reactant's coverage, and a landing's is for one site at its dose's pressure. The bonds and the prefactor are rev-vdW-DF2's, and the prefactor goes with the electronic barrier at 300 °C. The lists of fastest steps rank only scissions, chosen transfers and desorption, and not additions or most other reverse steps, which may be faster.", "cycle": {"simulation": "rev-vdW-DF2's at 550 °C", "outcome": "self-limited growth, off the film's composition; the precursor by itself deposits more if its residues can form TiC", "its last cycle's balance for each Ti atom, to two figures, without traces but with side reactions, which an endless supply of gas can make huge": "2.4 Ti(N(CH3)2)2Cl2(g) → 0.99 Ti(s) + 0.4 TiCl4(g) + 0.99 TiCl3(g) + 4.5 CH3NCH2(g) + 0.21 HCN(g) + 2.3 H2(g) + 0.2 CH4(g) + 0.22 HCl(g)", "doubt": "For its gases to leave at 550 °C, the model's crowding has to weaken their binding: TiCl3's by at least 1.3 eV. On a real face they may stay, or react in another way.", "route": "One closed route along that cycle's net flows, for one unit of Ti. Others run beside it, so its net reaction needn't be the balance. On balance this route takes up no Si2Cl6 and H2.", "net": {"reaction": "3 Ti(N(CH3)2)2Cl2(g) → Ti(s) + 2 TiCl3(g) + 6 CH3NCH2(g) + 3 H2(g)", "electronic energy, and free energy at 200, 300 and 400 °C with each gas at 1 bar, in eV": {"rev-vdW-DF2": [13.18, 6.5, 5.34, 4.18], "r²SCAN+rVV10": [13.93, 7.25, 6.1, 4.93], "optB88-vdW": [13.24, 6.56, 5.4, 4.24], "RPBE": [11.13, 4.46, 3.3, 2.14]}, "agreement": "The functionals agree on the sign at 300 °C, where they differ by up to 2.80 eV, or 56% of its mean size.", "by_other_methods": {"about": "Enthalpy at 298 K, partly from measurement. The gases and the solid's free atoms are in each method, in Gaussians, with rev-vdW-DF2's vibrations. The atoms condense by their elements' measured enthalpies of sublimation (CRC Handbook, 2000), and a compound forms from its elements in rev-vdW-DF2. It has no spin–orbit coupling, whose lowering of a heavy atom would put deposition further downhill. No rate or simulation uses it. Against the tabulated enthalpies of 12 reductions of gaseous halides and oxides by H₂, the mean absolute error was 0.46 eV (20% of the mean size) in ωB97M-V, 0.55 (23%) in ωB97M(2) and 0.35 (15%) in CCSD(T). So ωB97M-V missed our pass mark (0.5 eV and 15%). On the 26 reactions by which the slabs' methods were checked, the mean absolute error was 0.72 eV (21% of the mean size) in ωB97M-V, 0.85 (25%) in ωB97M(2) and 0.32 (9.4%) in CCSD(T). On the 3 that burn ligands, the mean absolute error was 1.68 eV (2.7% of the mean size) in ωB97M-V, 1.68 (2.7%) in ωB97M(2) and 0.32 (2.1%) in CCSD(T) (on the 1 that gave a value). No scored case had Rh or Ir.", "enthalpy_at_25_°C_eV": {"CCSD(T)": 11.9, "ωB97M-V": 10.51, "ωB97M(2)": 11.67}}}, "doses": [{"dose": "Ti(N(CH3)2)2Cl2", "sum": "3 Ti(N(CH3)2)2Cl2(g) → Ti(s) + 2 TiCl3(g) + 6 CH3NCH2(g) + 3 H2(g)", "steps": [{"step": "Ti(N(CH3)2)2Cl2(g) → Ti(N(CH3)2)2Cl2*", "times": "3", "rev-vdW-DF2": [-3.3, 0.0, 3.7, 3.7, 3.7], "r²SCAN+rVV10": [-3.55, 0.0, 3.7, 3.7, 3.7], "optB88-vdW": [-3.34, 0.0, 3.7, 3.7, 3.7], "RPBE": [-0.91, 0.0, 3.7, 2.7, 1.7]}, {"step": "Ti(N(CH3)2)2Cl2* → Ti(N(CH3)2)2Cl* + Cl*", "times": "3", "rev-vdW-DF2": [-0.9, 0.52, 7.9, 8.9, 9.6], "r²SCAN+rVV10": [-0.91, 0.64, 6.6, 7.8, 8.7], "optB88-vdW": [-0.98, 0.49, 8.2, 9.1, 9.7], "RPBE": [-1.3, 0.33, 10.0, 10.6, 11.0], "bonds_at_the_saddle": "Ti–Cl 2.82 Å", "log10_prefactor": 13.4}, {"step": "Ti(N(CH3)2)2Cl* → Ti(N(CH3)2)2* + Cl*", "times": "3", "rev-vdW-DF2": [0.02, 0.93, 4.1, 5.8, 6.9], "r²SCAN+rVV10": [0.1, 1.02, 3.1, 5.0, 6.3], "optB88-vdW": [0.06, 0.95, 3.9, 5.6, 6.8], "RPBE": [-0.01, 0.75, 6.0, 7.4, 8.3], "bonds_at_the_saddle": "Ti–Cl 3.86 Å", "log10_prefactor": 13.9}, {"step": "Ti(N(CH3)2)2* → Ti(CH3NCH2)(N(CH3)2)* + H*", "times": "3", "rev-vdW-DF2": [0.17, 0.48, 8.2, 8.8, 9.3], "r²SCAN+rVV10": [0.2, 0.53, 7.6, 8.3, 8.9], "optB88-vdW": [0.17, 0.55, 7.4, 8.2, 8.8], "RPBE": [0.21, 0.66, 6.2, 7.2, 7.9], "bonds_at_the_saddle": "C–H 1.77 Å", "log10_prefactor": 13.0}, {"step": "Ti(CH3NCH2)(N(CH3)2)* → Ti(N(CH3)2)* + CH3NCH2*", "times": "3", "rev-vdW-DF2": [0.89, 1.59, -4.1, -1.2, 0.8], "r²SCAN+rVV10": [0.96, 1.82, -6.5, -3.2, -0.9], "optB88-vdW": [0.96, 1.65, -4.8, -1.8, 0.3], "RPBE": [1.04, 1.82, -6.5, -3.2, -0.9], "bonds_at_the_saddle": "Ti–N 2.77 Å", "log10_prefactor": 12.8}, {"step": "Ti(N(CH3)2)* → Ti(CH3NCH2)* + H*", "times": "3", "rev-vdW-DF2": [0.27, 0.58, 7.7, 8.6, 9.2], "r²SCAN+rVV10": [0.29, 0.6, 7.5, 8.4, 9.0], "optB88-vdW": [0.28, 0.64, 7.1, 8.0, 8.7], "RPBE": [0.26, 0.63, 7.2, 8.1, 8.8], "bonds_at_the_saddle": "C–H 1.53 Å", "log10_prefactor": 13.7}, {"step": "Ti(CH3NCH2)* → Ti* + CH3NCH2*", "times": "3", "note": "Its lowest proposed path had no saddle. Any further barrier is the height of a pose on that path over the lowest one.", "rev-vdW-DF2": [0.35, 0.7, 5.8, 7.1, 8.1], "r²SCAN+rVV10": [0.35, 0.72, 5.6, 7.0, 8.0], "optB88-vdW": [0.38, 0.69, 5.8, 7.2, 8.2], "RPBE": [0.56, 0.78, 5.0, 6.5, 7.5], "log10_prefactor": 13.3}, {"step": "CH3NCH2* → CH3NCH2(g)", "times": "6", "rev-vdW-DF2": [2.22, 2.22, -4.5, -0.5, 2.2], "r²SCAN+rVV10": [2.39, 2.39, -6.3, -2.0, 0.9], "optB88-vdW": [2.22, 2.22, -4.5, -0.5, 2.2], "RPBE": [1.25, 1.25, 5.9, 8.0, 9.5], "log10_prefactor": 19.0}, {"step": "Ti* + Cl* → TiCl*", "times": "2", "rev-vdW-DF2": [-0.63, 0.19, 10.1, 10.5, 10.7], "r²SCAN+rVV10": [-0.68, 0.2, 10.1, 10.4, 10.7], "optB88-vdW": [-0.6, 0.21, 10.0, 10.3, 10.6], "RPBE": [-0.62, 0.24, 9.6, 10.0, 10.3], "bonds_at_the_saddle": "Ti–Cl 5.00 Å", "log10_prefactor": 12.2}, {"step": "TiCl* + Cl* → TiCl2*", "times": "2", "rev-vdW-DF2": [-0.85, 0.3, 9.0, 9.6, 10.0], "r²SCAN+rVV10": [-0.92, 0.35, 8.5, 9.2, 9.6], "optB88-vdW": [-0.84, 0.33, 8.7, 9.3, 9.8], "RPBE": [-0.79, 0.4, 8.0, 8.7, 9.2], "bonds_at_the_saddle": "Ti–Cl 3.40 Å", "log10_prefactor": 12.2}, {"step": "TiCl2* + Cl* → TiCl3*", "times": "2", "rev-vdW-DF2": [0.17, 0.89, 2.9, 4.5, 5.7], "r²SCAN+rVV10": [0.11, 0.93, 2.4, 4.1, 5.4], "optB88-vdW": [0.17, 0.94, 2.3, 4.0, 5.3], "RPBE": [0.16, 1.04, 1.3, 3.2, 4.6], "bonds_at_the_saddle": "Ti–Cl 3.29 Å", "log10_prefactor": 12.3}, {"step": "TiCl3* → TiCl3(g)", "times": "2", "rev-vdW-DF2": [4.41, 4.41, -28.2, -20.2, -14.6], "r²SCAN+rVV10": [4.48, 4.48, -29.0, -20.9, -15.2], "optB88-vdW": [4.41, 4.41, -28.2, -20.2, -14.7], "RPBE": [3.15, 3.15, -14.9, -9.2, -5.3], "log10_prefactor": 18.5}, {"step": "2 H* → H2*", "times": "3", "rev-vdW-DF2": [0.09, 0.53, 7.7, 8.7, 9.4], "r²SCAN+rVV10": [0.08, 0.51, 8.0, 8.9, 9.5], "optB88-vdW": [0.07, 0.58, 7.2, 8.2, 9.0], "RPBE": [0.02, 0.5, 8.0, 8.9, 9.6], "bonds_at_the_saddle": "H–H 1.12 Å", "log10_prefactor": 13.3}, {"step": "H2* → H2(g)", "times": "3", "rev-vdW-DF2": [10.4, 10.9, 11.3], "r²SCAN+rVV10": [0.43, 0.43, 9.9, 10.5, 11.0], "optB88-vdW": [0.38, 0.38, 10.4, 11.0, 11.3], "RPBE": [0.17, 0.17, 12.7, 12.8, 12.9], "log10_prefactor": 14.3}, {"step": "Ti* → Ti(s)", "reaction_energy_eV": {"rev-vdW-DF2": -0.28, "r²SCAN+rVV10": -0.21, "optB88-vdW": -0.27, "RPBE": -0.27}}]}]}, "competing_reactions": {"fastest_steps_of_each_reactant_and_ligand": {"Ti(N(CH3)2)2Cl2*": [{"step": "Ti(N(CH3)2)2Cl2* → Ti(N(CH3)2)2Cl* + Cl*", "values": "as above"}, {"step": "Ti(N(CH3)2)2Cl2* → Ti(N(CH3)2)Cl2* + N(CH3)2*", "rev-vdW-DF2": [-0.84, 0.45, 8.0, 8.8, 9.4], "r²SCAN+rVV10": [-0.79, 0.48, 7.7, 8.6, 9.2], "optB88-vdW": [-0.86, 0.45, 8.0, 8.8, 9.4], "RPBE": [-1.3, 0.45, 8.0, 8.8, 9.4], "bonds_at_the_saddle": "Ti–N 2.80 Å", "log10_prefactor": 12.8}, {"step": "Ti(N(CH3)2)2Cl2* → Ti(CH3NCH2)(N(CH3)2)Cl2* + H*", "rev-vdW-DF2": [-0.11, 0.97, 5.2, 6.7, 7.8], "r²SCAN+rVV10": [-0.05, 1.14, 3.3, 5.2, 6.5], "optB88-vdW": [-0.08, 1.02, 4.6, 6.2, 7.4], "RPBE": [0.04, 1.02, 4.7, 6.3, 7.4], "bonds_at_the_saddle": "C–H 2.03 Å", "log10_prefactor": 15.2}, {"step": "Ti(N(CH3)2)2Cl2* → Ti(N(CH3)2)2Cl2(g)", "rev-vdW-DF2": [3.3, 3.3, -12.9, -6.9, -2.7], "r²SCAN+rVV10": [3.55, 3.55, -15.6, -9.2, -4.7], "optB88-vdW": [3.34, 3.34, -13.3, -7.3, -3.0], "RPBE": [0.91, 0.91, 12.6, 13.1, 13.1], "log10_prefactor": 22.1}], "Si2Cl6*": [{"step": "Si2Cl6* → SiCl2SiCl3* + Cl*", "rev-vdW-DF2": [-2.63, 0.12, 11.2, 11.4, 11.6], "r²SCAN+rVV10": [-2.55, 0.19, 10.5, 10.8, 11.0], "optB88-vdW": [-2.6, 0.12, 11.2, 11.4, 11.6], "RPBE": [-2.32, 0.27, 9.6, 10.1, 10.5], "bonds_at_the_saddle": "Si–Cl 2.07 Å", "log10_prefactor": 12.5}, {"step": "Si2Cl6* → 2 SiCl3*", "note": "Its top isn't a converged saddle, but is held where a learned potential's was.", "rev-vdW-DF2": [-3.04, 8.8, 9.5, 10.0], "r²SCAN+rVV10": [-2.84, 0.52, 7.4, 8.3, 9.0], "optB88-vdW": [-2.87, 0.44, 8.2, 9.0, 9.6], "RPBE": [-2.45, 0.77, 4.7, 6.1, 7.1], "log10_prefactor": 12.9}, {"step": "Si2Cl6* → Si2Cl6(g)", "rev-vdW-DF2": [1.16, 1.16, 5.4, 7.4, 8.7], "r²SCAN+rVV10": [1.21, 1.21, 4.9, 6.9, 8.3], "optB88-vdW": [1.3, 1.3, 4.0, 6.2, 7.7], "RPBE": [-0.22, 0.0, 13.0, 13.1, 13.1], "log10_prefactor": 17.6}], "H2*": [{"step": "H2* → H2(g)", "values": "as above"}, {"step": "H2* → 2 H*", "rev-vdW-DF2": [-0.09, 0.43, 8.0, 8.7, 9.1], "r²SCAN+rVV10": [-0.08, 0.42, 8.2, 8.8, 9.2], "optB88-vdW": [-0.07, 0.51, 7.2, 8.0, 8.5], "RPBE": [-0.02, 0.48, 7.6, 8.3, 8.8], "bonds_at_the_saddle": "H–H 1.12 Å", "log10_prefactor": 12.5}, {"step": "H2* + Cl* → Cl* + 2 H*", "note": "No minimum was found for HCl*, whose pieces stand for it.", "rev-vdW-DF2": [-0.09, 1.54, -4.0, -1.3, 0.6], "r²SCAN+rVV10": [-0.08, 1.61, -4.7, -1.9, 0.0], "optB88-vdW": [-0.07, 1.62, -4.9, -2.0, -0.1], "RPBE": [-0.02, 1.58, -4.4, -1.7, 0.3], "bonds_at_the_saddle": "H–H 1.48 Å, H–Cl 1.40 Å", "log10_prefactor": 12.2}], "N(CH3)2*": [{"step": "N(CH3)2* → CH3NCH2* + H*", "rev-vdW-DF2": [-0.03, 1.08, 1.3, 3.1, 4.3], "r²SCAN+rVV10": [-0.08, 1.05, 1.7, 3.4, 4.6], "optB88-vdW": [0.04, 1.2, 0.1, 2.1, 3.4], "RPBE": [0.3, 1.47, -2.8, -0.4, 1.4], "bonds_at_the_saddle": "C–H 1.64 Å", "log10_prefactor": 12.6}]}, "the_precursor_alone": {"about": "One dose and purge of the precursor on the clean face at 400 °C, in rev-vdW-DF2's simulation.", "gases_given_off_less_taken_up_per_nm2": {"H2(g)": 7.2, "CH3NCH2(g)": 5.1, "Ti(N(CH3)2)2Cl2(g)": -4.7, "HCN(g)": 1.8, "TiCl4(g)": 0.43, "HN(CH3)2(g)": 0.076, "HCl(g)": 0.024}, "left_on_each_nm2": {"TiCl3*": 2.4, "SiN(CH3)2*": 2.3, "Si*": 1.1, "C2*": 0.98, "TiCl2*": 0.27, "N*": 0.091}, "one_of_its_routes": "1/3 TiSi2(s) + Ti(N(CH3)2)2Cl2(g) → 2/3 TiSi(s) + 2/3 TiCl3* + 2 CH3NCH2(g) + H2(g)", "steps": [{"step": "Ti(N(CH3)2)2Cl2(g) → Ti(N(CH3)2)2Cl2*", "values": "as above"}, {"step": "Ti(N(CH3)2)2Cl2* → Ti(N(CH3)2)2Cl* + Cl*", "times": "1/3", "values": "as above"}, {"step": "Ti(N(CH3)2)2Cl2* → Ti(N(CH3)2)Cl2* + N(CH3)2*", "times": "2/3", "values": "as above"}, {"step": "Ti(N(CH3)2)2Cl* → Ti(N(CH3)2)2* + Cl*", "times": "1/3", "values": "as above"}, {"step": "Ti(N(CH3)2)2* → Ti(CH3NCH2)(N(CH3)2)* + H*", "times": "1/3", "values": "as above"}, {"step": "Ti(CH3NCH2)(N(CH3)2)* → Ti(N(CH3)2)* + CH3NCH2*", "times": "1/3", "values": "as above"}, {"step": "Ti(N(CH3)2)Cl2* → TiCl2* + N(CH3)2*", "times": "2/3", "rev-vdW-DF2": [0.22, 1.15, -0.6, 1.6, 3.1], "r²SCAN+rVV10": [0.33, 1.26, -1.8, 0.6, 2.2], "optB88-vdW": [0.21, 1.14, -0.5, 1.6, 3.1], "RPBE": [0.06, 1.25, -1.6, 0.7, 2.3], "bonds_at_the_saddle": "Ti–N 2.90 Å", "log10_prefactor": 11.6}, {"step": "Ti(N(CH3)2)* → Ti(CH3NCH2)* + H*", "times": "1/3", "values": "as above"}, {"step": "Ti(CH3NCH2)* → Ti* + CH3NCH2*", "times": "1/3", "values": "as above"}, {"step": "N(CH3)2* → CH3NCH2* + H*", "times": "4/3", "values": "as above"}, {"step": "CH3NCH2* → CH3NCH2(g)", "times": "2", "values": "as above"}, {"step": "TiCl2* + Cl* → TiCl3*", "times": "2/3", "values": "as above"}, {"step": "2 H* → H2*", "values": "as above"}, {"step": "H2* → H2(g)", "values": "as above"}, {"step": "Ti* → Ti(s)", "times": "1/3", "values": "as above"}, {"step": "TiSi2(s) → TiSi(s) + Si*", "times": "2/3", "reaction_energy_eV": {"rev-vdW-DF2": -0.51, "r²SCAN+rVV10": -0.6, "optB88-vdW": -0.61, "RPBE": -0.53}}, {"step": "1/2 Ti(s) + Si* → 1/2 TiSi2(s)", "times": "2/3", "reaction_energy_eV": {"rev-vdW-DF2": -0.21, "r²SCAN+rVV10": -0.22, "optB88-vdW": -0.13, "RPBE": -0.18}}]}, "by_thermodynamics": {"about": "Each reactant's most favourable overall reaction by itself or with the film, whatever its rate, among the calculated solids and this network's gases, by rev-vdW-DF2's free energy at 300 °C.", "Ti(N(CH3)2)2Cl2": {"reaction": "11/6 TiSi2(s) + Ti(N(CH3)2)2Cl2(g) → 11/3 SiC(s) + 1/3 TiC(s) + 2 TiN(s) + 1/2 TiCl4(g) + 6 H2(g)", "electronic energy, and free energy at 200, 300 and 400 °C with each gas at 1 bar, in eV": {"rev-vdW-DF2": [-4.0, -7.86, -8.39, -8.93], "r²SCAN+rVV10": [-4.29, -8.15, -8.68, -9.22], "optB88-vdW": [-4.66, -8.53, -9.05, -9.59], "RPBE": [-1.67, -5.54, -6.07, -6.61]}, "agreement": "The functionals agree on the sign at 300 °C, where they differ by up to 2.98 eV, or 37% of its mean size."}, "Si2Cl6": {"reaction": "3/2 TiSi2(s) + Si2Cl6(g) → 5 Si(s) + 3/2 TiCl4(g)", "electronic energy, and free energy at 200, 300 and 400 °C with each gas at 1 bar, in eV": {"rev-vdW-DF2": [-0.51, -0.89, -0.96, -1.03], "r²SCAN+rVV10": [-0.49, -0.87, -0.95, -1.02], "optB88-vdW": [-1.12, -1.5, -1.57, -1.64], "RPBE": [-0.65, -1.03, -1.1, -1.17]}, "agreement": "The functionals agree on the sign at 300 °C, where they differ by up to 0.62 eV, or 54% of its mean size."}, "H2": "none"}, "decomposition_in_the_gas": {"method": "Single points in Gaussian bases in our DFT code, on PBE0-D3(BJ) structures, for the single steps that a search with the learned potential OrbMol-v2 found likeliest. Saddles have transition-state theory's rates, and bonds that break without one a ceiling, from rejoining at every collision. The rates are for 10 Pa of the vapour in 100 Pa of N2, and are forward ones alone, so less is lost where the products rejoin. Surfaces, chains and routes of several steps aren't counted, and can be far faster. Against 5 measured rates of silanes' and aluminium alkyls' eliminations at high pressure, the rates were off by a mean factor of 18.1 in ωB97M-V, 19.8 in PBE0-D3(BJ) and 86.0 in r²SCAN-D4. As free-energy barriers, in ωB97M-V, 8 differences between them of over 0.2 eV (0.68 on average) were 29% off, and 100% had the right sign. So ωB97M-V missed our pass mark (tenfold, with differences under 50% off and 85% right in sign). No transition metal's rate was checked, nor the slowing at low pressure. These rates aren't in the simulation.", "Ti(N(CH3)2)2Cl2": {"fastest_at_400_°C": "Ti(N(CH3)2)2Cl2 → Ti(CH3NCH2)Cl2 + HN(CH3)2", "log10 of the calculated channels' forward rate per second at 200, 300 and 400 °C": {"ωB97M-V": [-5.5, -2.4, -0.1], "PBE0-D3(BJ)": [-4.7, -1.2, 0.9], "r²SCAN-D4": [-6.1, -1.7, 0.5], "ωB97M(2)": [-5.4, -2.3, -0.1], "CCSD(T)": [-5.7, -2.2, 0.0]}}, "Si2Cl6": {"fastest_at_400_°C": "Si2Cl6 → SiCl4 + SiCl2", "log10 of the calculated channels' forward rate per second at 200, 300 and 400 °C": {"ωB97M-V": [-7.2, -3.5, -1.0], "PBE0-D3(BJ)": [-7.7, -3.9, -1.3], "r²SCAN-D4": [-7.7, -4.0, -1.3], "ωB97M(2)": [-8.3, -4.4, -1.7], "CCSD(T)": [-8.8, -4.8, -2.1]}}, "H2": {"fastest_at_400_°C": "H2 → 2 H", "log10 of a ceiling on the calculated channels' forward rate per second at 200, 300 and 400 °C": {"ωB97M-V": [-39.8, -31.6, -25.8], "PBE0-D3(BJ)": [-38.0, -30.1, -24.5], "r²SCAN-D4": [-39.4, -31.3, -25.6], "ωB97M(2)": [-39.8, -31.6, -25.8], "CCSD(T)": [-40.2, -31.9, -26.1]}}}}, "simulated_growth": {"about": "Simulated every 25 °C. Growth is the metal's atoms a nm² in the last cycle, and counts from 0.15. It's unlimited, as in chemical vapour deposition, if it's over 30 or if a dose of the precursor by itself still deposits over a quarter as much after 200 to 1,900 s of it, on the shared steps, which lack any traps or routes that this cycle's add. That deposit may then still be changing, by tenfold or more. What one reactant deposits otherwise is named at about that share, and etching is a net loss of the metal. Such rates assume an endless supply of gas. Self-limited growth needn't be saturated, since the cycle may clear the residues that stop a reactant by itself. A window is where growth is self-limited, the metal's share of the deposit is within 9 at.% of the film's, the precursor doesn't go on depositing with its residues, and no foreign solid is named. One is named only if it's favoured at the end of every dose (in unlimited growth, of the precursor's), among the elements and the incomplete set of compounds, nearly all binary, that were calculated. The face also has to hold over one atom a nm² of each of its foreign elements, even if only in whole ligands, so a solid may be favoured within a window too. Of several, the one that gains most for each of its atoms is named, though another may be more stable. Where the cycles swing, and no solid passes that test in all of them, one that passes it in over half of them is named. All four functionals put every checked deposition from a halide, a carbonyl or RuO4 too far uphill, by about half of its enthalpy's mean size, so a lack of growth, or etching, may be false even where they agree.", "doubt": "Any metal from the precursor by itself grows at this compound face's rates, though it would soon cover the face, so such growth may be false. The precursor's carbon has no sink in the model's main runs, so any that stays shuts the face, and limits the growth by assumption. A lack of deposition by the precursor alone, or a window's upper end, is therefore no sign that it's stable. In the other limit, if its carbon can also become graphite with no barrier, which may be too easy, the precursor alone first goes on depositing at 500 °C in rev-vdW-DF2. Only bare C atoms and chains become graphite, so any other fragments can jam the face, and delay that by over 100 K. ", "rev-vdW-DF2": {"°C": [100, 150, 200, 250, 300, 350, 400], "Ti in a cycle": [0, 0, 0, 0, 0.014, 0.11, 0], "Si in a cycle": [0, 0, 0, 0, 0.029, 0.22, 0], "Ti from the precursor alone, with no sink for its carbon": [0, 0, 0, 0.0061, 0.013, 0, 0], "Ti from the precursor alone, if its residues can form solids, and its carbon graphite, with no barrier": [0, 0, 0, 0.0068, 0.027, 0, 0], "still_changing_in_the_last_cycle": "350 to 375 and 425 to 450 °C", "earlier_cycles_that_did_grow_where_the_last_doesn't,_if_ten_or_more": {"375 °C": 95, "400 °C": 55}, "where_the_layer_swings_from_cycle_to_cycle_so_that_the_last_ones'_mean_is_given": "300 °C", "C left in broken ligands by its first dose": [4.6, 4.8, 7.0, 8.0, 8.1, 7.0, 6.6], "at_400_°C_where_the_cycles_give_no_growth": {"left_on_each_nm2": {"N*": 3.0, "TiCl2*": 2.8, "SiCl2SiCl3*": 2.2, "Ti*": 0.95}, "most_limiting_step": "Ti(N(CH3)2)2Cl2* → Ti(N(CH3)2)2Cl* + Cl*, in the dose and purge of Ti(N(CH3)2)2Cl2. Its barrier on the bare face is 0.52 eV. Made ten times faster both ways, it raises the growth a few cycles later from 0.0047 to 0.01, the most of 32 tried that pile up no residue. Over the last 20 of 200 more cycles the mean growth is 0.031 with that haste, and 0.015 without."}}, "r²SCAN+rVV10": {"outcomes": {"50 °C": "no growth of TiSi2, with solid TiN favoured", "75 °C": "no growth of TiSi2, with solid SiC favoured", "100 °C": "no growth of TiSi2, with solid TiN favoured", "125 °C": "no growth of TiSi2, with solid SiC favoured", "150 to 375 °C": "no growth of TiSi2, with solid TiN favoured", "400 °C": "self-limited growth, off the film's composition, with solid TiN favoured", "425 to 550 °C": "no growth of TiSi2, with solid TiN favoured", "650 °C": "self-limited growth, off the film's composition; the precursor by itself deposits more if its residues can form TiC"}, "°C": [100, 150, 200, 250, 300, 350, 400], "Ti in a cycle": [0, 0, 0, 0, 0.0074, 0.044, 0.15], "Si in a cycle": [0, 0, 0.011, 0, 0, 0.038, 0.15], "Ti from the precursor alone, with no sink for its carbon": [0, 0, 0, 0, 0, 0.029, 0.007], "Ti from the precursor alone, if its residues can form solids, and its carbon graphite, with no barrier": [0, 0, 0, 0, 0, 0.024, 0.08], "still_changing_in_the_last_cycle": "400 to 450 and 500 to 525 °C", "C left in broken ligands by its first dose": [4.7, 4.7, 5.2, 7.2, 7.9, 8.0, 7.6], "at_375_°C_where_the_cycles_give_no_growth": {"left_on_each_nm2": {"Si*": 9.2, "N*": 4.8, "TiCl3*": 1.8, "SiCl2SiCl3*": 0.59}, "most_limiting_step": "Cl* + H* → HCl(g), in the dose and purge of H2. Its barrier on the bare face is 2.33 eV. Made ten times faster both ways, it raises the growth a few cycles later from 0.057 to 0.16, the most of 2 tried that pile up no residue. Over the last 20 of 200 more cycles the mean growth is 0.15 with that haste, and 0.037 without."}}, "optB88-vdW": {"outcomes": {"50 to 100 °C": "no growth of TiSi2, with solid SiC favoured", "125 to 500 °C": "no growth of TiSi2, with solid TiN favoured", "525 °C": "no growth of TiSi2", "550 to 600 °C": "unlimited growth, off the film's composition; the precursor by itself deposits more if its residues can form Ti2N", "625 to 650 °C": "unlimited growth, off the film's composition; the precursor by itself deposits more if its residues can form TiC"}, "°C": [100, 150, 200, 250, 300, 350, 400], "Ti in a cycle": [0, 0, 0, 0, 0.029, 0.096, 0], "Si in a cycle": [0, 0, -0.0056, -0.0079, 0.019, 0.1, 0], "Ti from the precursor alone, with no sink for its carbon": [0, 0, 0, 0, 0.029, 0, 0], "the same if its residues can form solids": [0, 0, 0, 0, 0.024, 0.081, 0.0056], "Ti from the precursor alone, if its residues can form solids, and its carbon graphite, with no barrier": [0, 0, 0, 0, 0.021, 0.051, 0.0056], "still_changing_in_the_last_cycle": "100 and 350 to 375 °C", "where_the_film_loses_almost_only_Si,_which_can't_last": "175 to 200 °C", "earlier_cycles_that_did_grow_where_the_last_doesn't,_if_ten_or_more": {"375 °C": 53, "400 °C": 50}, "C left in broken ligands by its first dose": [4.5, 4.8, 7.7, 7.5, 7.5, 7.1, 5.7], "at_400_°C_where_the_cycles_give_no_growth": {"left_on_each_nm2": {"N*": 4.6, "TiCl2*": 2.4, "SiCl2SiCl3*": 2.2, "Ti*": 0.69}}}, "RPBE": {"outcomes": {"50 to 575 °C": "no growth of TiSi2", "600 to 650 °C": "self-limited growth, off the film's composition"}, "°C": [100, 150, 200, 250, 300, 350, 400], "Ti in a cycle": [0, 0, 0, 0.0065, 0.011, 0.025, 0.042], "Si in a cycle": [0, 0, 0, 0, 0, 0.019, 0.011], "Ti from the precursor alone, with no sink for its carbon": [0, 0, 0, 0, 0, 0.013, 0.0064], "Ti from the precursor alone, if its residues can form solids, and its carbon graphite, with no barrier": [0, 0, 0, 0, 0, 0.013, 0.0066], "still_changing_in_the_last_cycle": "325 to 425 and 525 °C", "C left in broken ligands by its first dose": [1.5, 1.4, 1.2, 1.1, 0.97, 0.81, 0.41], "at_400_°C_where_the_cycles_give_no_growth": {"left_on_each_nm2": {"TiCl2*": 1.1, "N*": 0.7, "Si*": 0.49, "SiCl2SiCl3*": 0.075}, "most_limiting_step": "None was confirmed. Making Cl* + H* → HCl(g) ten times faster both ways raises the growth a few cycles later from 0.04 to 0.13, the most of 2 tried that pile up no residue, but that gain fades. Over the last 20 of 200 more cycles the mean growth is 0.0015 with that haste, and 0.00018 without. No other step was followed so long."}}, "rev-vdW-DF2, if every adsorbate crowds every other": {"50 to 75 °C": "no growth of TiSi2, with solid TiN favoured", "100 to 150 °C": "no growth of TiSi2, with solid TiC favoured", "175 to 225 °C": "no growth of TiSi2, with solid TiN favoured", "250 °C": "no growth of TiSi2, with solid TiC favoured", "275 to 325 °C": "no growth of TiSi2", "350 °C": "no growth of TiSi2, with solid TiN favoured", "375 to 500 °C": "no growth of TiSi2", "525 to 650 °C": "unlimited growth, off the film's composition"}, "rev-vdW-DF2, if a metal atom can join or leave the film with one halogen, as at a kink": {"50 °C": "no growth of TiSi2, with solid TiC favoured", "75 to 325 °C": "no growth of TiSi2, with solid TiN favoured", "350 to 375 °C": "self-limited growth, off the film's composition, with solid TiN favoured", "400 to 425 °C": "no growth of TiSi2, with solid TiN favoured", "450 °C": "no growth of TiSi2, with solid TiN favoured; the precursor by itself deposits more if its residues can form TiC", "475 to 525 °C": "no growth of TiSi2; the precursor by itself deposits more if its residues can form TiC", "550 to 650 °C": "self-limited growth, off the film's composition; the precursor by itself deposits more if its residues can form TiC"}}, "one_simulated_cycle": {"about": "Cycle 100 of rev-vdW-DF2's simulation at 550 °C, on each nm². Only the largest amounts are given.", "doses": [{"dose": "Ti(N(CH3)2)2Cl2", "gases_given_off_less_taken_up": {"CH3NCH2(g)": 0.88, "H2(g)": 0.57, "Ti(N(CH3)2)2Cl2(g)": -0.46, "TiCl3(g)": 0.19, "TiCl4(g)": 0.077, "HCN(g)": 0.017}, "left_after_its_purge": {"TiCl2*": 3.4, "Ti*": 2.7, "SiCl2SiCl3*": 2.2, "N*": 0.19}, "change_in_solids": {"Ti(s)": 0.19}}, {"dose": "Si2Cl6", "gases_given_off_less_taken_up": {}, "left_after_its_purge": {"TiCl2*": 3.4, "Ti*": 2.7, "SiCl2SiCl3*": 2.2, "N*": 0.19}, "change_in_solids": {}}, {"dose": "H2", "gases_given_off_less_taken_up": {"H2(g)": -0.12, "HCl(g)": 0.039, "CH4(g)": 0.038, "HCN(g)": 0.023, "C2H2(g)": 0.0076, "NH3(g)": 0.006}, "left_after_its_purge": {"TiCl2*": 3.3, "Ti*": 2.7, "SiCl2SiCl3*": 2.2, "N*": 0.16}, "change_in_solids": {}}]}, "simulated_window_up_to_400_°C": {"rev-vdW-DF2": "none", "r²SCAN+rVV10": "none", "optB88-vdW": "none", "RPBE": "none", "agreement": "No functional has one.", "rev-vdW-DF2, if every adsorbate crowds every other": "none", "rev-vdW-DF2, if the steps whose tops weren't found have no barrier": "none", "rev-vdW-DF2, if a metal atom can join or leave the film with one halogen, as at a kink": "none", "self-limited growth, without the window's other conditions": {"rev-vdW-DF2": "none", "r²SCAN+rVV10": "400 °C", "optB88-vdW": "none", "RPBE": "none"}}}